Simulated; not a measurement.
{"formula": "KTlCl4", "space_group": "I4_1/a", "property": "Bader charges", "method": {"name": "r²SCAN+rVV10, with Bader's analysis of the density", "program": "our DFT code", "known_error": "In our tests on over 100 crystals, our DFT code's and VASP's mean charges of an element differed by 0.01 e in the median, and by about 0.3 e at most, in perchlorates, where our DFT code's match a calculation with all the electrons."}, "notes": ["A Bader charge is not an oxidation state: in a salt it's usually smaller, and in an alloy it also counts how the atoms share the space.", "Our own script averages the atoms' charges, and gives any maximum of the density on a bond between two like atoms of a non-metal or metalloid to those atoms.", "The values leave out spin–orbit coupling.", "The remaining notes are on the crystal's structure and ground state.", "The gap of a halide in r²SCAN+rVV10 is typically 25 to 35% too narrow, by our tests."], "caution": "The crystal's structure or ground state is in some doubt; see the notes after the results.", "structure": {"origin_choice": 2, "cell": {"a": 6.888, "c": 14.901}, "sites": [["K", "4a", 0, 0.25, 0.125], ["Tl", "4b", 0, 0.25, 0.625], ["Cl", "16f", 0.1733, 0.0037, 0.7138]], "relaxed_in": "r²SCAN+rVV10", "starting_structure": "a measured one from the Crystallography Open Database"}, "values": {"mean_charges_e": {"K": 0.87, "Tl": 1.37, "Cl": -0.56}, "mean_basin_volumes_Å3": {"K": 20.4, "Tl": 20.2, "Cl": 33.1}}, "ground_state": {"method": "r²SCAN+rVV10", "program": "our DFT code", "energy_above_hull_meV_per_atom": 0, "magnetic_order": "none"}, "notes_on_the_results": {"notes": ["The basins leave out 2% of the cell, where the density is under 0.001 electrons per bohr³.", "The remaining notes are on the crystal's structure and ground state.", "Only estimates put some other structures of this formula higher, so one may still be lower. They rest on stored DFT results in our DFT code's r²SCAN, shifted by a fit to the scale of our DFT code's r²SCAN+rVV10. Only the shift depends on structures that a learned potential relaxed."]}, "run_times": {"this_property": ["Our DFT code, r²SCAN+rVV10 single point with Bader charges (12 atoms, 128 k-points): 27 s on 4 vCPUs (AMD EPYC)."]}}